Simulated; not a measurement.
{"series": "tmm* (tmm is trimethylenemethane, C4H6), on the clean faces of conductors", "what_changes": "the face", "about": "These values are gathered from the members' own records, and the series may have further members that aren't given here. A pair of members is compared in the methods that have both. The methods disagree on it if two put it in opposite orders, each by more than any stated margin, and it's otherwise too close to tell if one is within that margin. Signs are counted likewise. A percentage is null where the mean size is within the margin. Agreement between methods doesn't show that they're right.", "quantities": [{"quantity": "the energy of 4 CH4(g) → tmm* + 5 H2(g), in eV", "methods_and_checks": ["Plane-wave PAW DFT. rev-vdW-DF2 made the structures and vibrations, from starts that learned potentials proposed, and r²SCAN+rVV10, optB88-vdW and RPBE are single points on those structures. optB88-vdW is close kin to rev-vdW-DF2, so their agreement shows little, and RPBE has no dispersion, so it binds large fragments too weakly. A star marks what is adsorbed. Each fragment is alone in its cell on a clean face, where a film that grows is crowded and rough. Energies are electronic, with no zero-point energy unless they say so. Against 9 binding energies of H, O and small molecules on Ru, Rh and Ir, derived from measurements, the mean absolute error was 0.33 eV (29% of the mean size) in rev-vdW-DF2, 0.49 (43%) in r²SCAN+rVV10, 0.33 (29%) in optB88-vdW and 0.29 (25%) in RPBE. In rev-vdW-DF2, all of them were too strong. RPBE's error is mostly that of NH₃ and two alkanes, which it binds too weakly or not at all. In rev-vdW-DF2, 7 differences between them of over 0.2 eV (0.61 on average) were 25% off, and 100% had the right sign. So rev-vdW-DF2 missed our pass mark (0.2 eV and 25%, with differences under 50% off and 85% right in sign). Trends between faces are barely tested. No measured case had a halogen, a precursor or a large ligand, or was on Mo or a compound."], "members": [{"member": "CsCl-type RuSi(110)", "rev-vdW-DF2": 3.47, "r²SCAN+rVV10": 3.92, "optB88-vdW": 3.41, "RPBE": 4.97}, {"member": "Cu(111)", "rev-vdW-DF2": 4.02, "r²SCAN+rVV10": 4.17, "optB88-vdW": 3.98, "RPBE": 5.54}, {"member": "HfN(100)", "rev-vdW-DF2": 2.35, "r²SCAN+rVV10": 2.32, "optB88-vdW": 2.09, "RPBE": 3.61}, {"member": "Mo(111)", "rev-vdW-DF2": 2.23, "r²SCAN+rVV10": 2.46, "optB88-vdW": 2.21, "RPBE": 3.68}, {"member": "NiAl(100)", "rev-vdW-DF2": 1.72, "r²SCAN+rVV10": 2.0, "optB88-vdW": 1.63, "RPBE": 3.01}, {"member": "Ni₂Al₃(10-11)", "rev-vdW-DF2": 2.03, "r²SCAN+rVV10": 2.35, "optB88-vdW": 1.93, "RPBE": 3.24}, {"member": "Ru(0001)", "rev-vdW-DF2": 2.09, "r²SCAN+rVV10": 2.3, "optB88-vdW": 2.14, "RPBE": 3.77}, {"member": "Ru(10-11)", "rev-vdW-DF2": 2.02, "r²SCAN+rVV10": 2.21, "optB88-vdW": 2.12, "RPBE": 3.81}, {"member": "Ru(10-15)", "rev-vdW-DF2": 1.9, "r²SCAN+rVV10": 2.1, "optB88-vdW": 1.92, "RPBE": 3.45}, {"member": "RuAl(100)", "rev-vdW-DF2": 2.56, "r²SCAN+rVV10": 3.14, "optB88-vdW": 2.43, "RPBE": 3.7}, {"member": "RuAl(110)", "rev-vdW-DF2": 2.73, "r²SCAN+rVV10": 3.02, "optB88-vdW": 2.81, "RPBE": 4.23}, {"member": "tetragonal MoSi₂(112)", "rev-vdW-DF2": 2.74, "r²SCAN+rVV10": 3.13, "optB88-vdW": 2.67, "RPBE": 3.95}, {"member": "tetragonal WSi₂(112)", "rev-vdW-DF2": 2.61, "r²SCAN+rVV10": 2.95, "optB88-vdW": 2.54, "RPBE": 3.81}, {"member": "β-Mo₂N(001)", "note": "It had the program's warning on its electronic state: density in vacuum.", "rev-vdW-DF2": 1.84, "r²SCAN+rVV10": 2.12, "optB88-vdW": 1.85, "RPBE": 3.61}, {"member": "ε-TaN(10-11)", "rev-vdW-DF2": 1.83, "r²SCAN+rVV10": 2.01, "optB88-vdW": 1.78, "RPBE": 3.45}, {"member": "η₂-CuAl(001)", "rev-vdW-DF2": 2.29, "r²SCAN+rVV10": 2.68, "optB88-vdW": 2.13, "RPBE": 3.53}, {"member": "θ-CuAl₂(001)", "rev-vdW-DF2": 2.46, "r²SCAN+rVV10": 2.7, "optB88-vdW": 2.34, "RPBE": 3.64}], "agreement": {"margin": 0.05, "all methods but RPBE": {"on_each_member's_sign": {"agree": 17, "disagree": 0}, "on_each_pair's_order": {"agree": 116, "disagree": 7, "too_close_to_tell": 13}}, "all methods": {"on_each_member's_sign": {"agree": 17, "disagree": 0}, "on_each_pair's_order": {"agree": 99, "disagree": 22, "too_close_to_tell": 15}}, "r²SCAN+rVV10 against rev-vdW-DF2": {"on_each_member's_sign": {"agree": 17, "disagree": 0}, "on_each_pair's_order": {"agree": 122, "disagree": 3, "too_close_to_tell": 11}, "mean_difference": 0.276, "mean_absolute_difference_as_percent_of_the_mean_size": 11.6, "mean_absolute_difference_in_changes_between_members_as_percent_of_their_mean_size": 23.3}, "optB88-vdW against rev-vdW-DF2": {"on_each_member's_sign": {"agree": 17, "disagree": 0}, "on_each_pair's_order": {"agree": 123, "disagree": 2, "too_close_to_tell": 11}, "mean_difference": -0.0535, "mean_absolute_difference_as_percent_of_the_mean_size": 3.5, "mean_absolute_difference_in_changes_between_members_as_percent_of_their_mean_size": 16.0}, "RPBE against rev-vdW-DF2": {"on_each_member's_sign": {"agree": 17, "disagree": 0}, "on_each_pair's_order": {"agree": 106, "disagree": 17, "too_close_to_tell": 13}, "mean_difference": 1.42, "mean_absolute_difference_as_percent_of_the_mean_size": 59.0, "mean_absolute_difference_in_changes_between_members_as_percent_of_their_mean_size": 38.8}}}]}